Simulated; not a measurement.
{"material": "amorphous SiO₂/largely crystalline HfO₂ with an oxide layer of 50% Tb and 50% Tm", "family": "dipole layers between amorphous silica and largely crystalline hafnia", "design": {"dopant": "Tb", "codopant": "Tm", "share": 50}, "added_cations_1e14_per_cm2": {"Tb": 3.63, "Tm": 3.63}, "method": "Learned potentials made this structure. NEP89 quenched the two films, and PET-MAD relaxed them, and then, with every mass set to 25 u, melted the middle of the stack at 5000 K, held it at 3200 K for 4.5 ps, cooled it to 1400 K in 9 ps and then to 100 K, and relaxed it. r²SCAN in our DFT code at 500 eV (PAW, Γ point, dipole correction) then relaxed it for up to 12 steps, towards 0.12 eV/Å. Atoms tagged 0 stayed where the potentials put them, and those tagged 2 moved as one body. The undoped stacks' and crystalline oxides' values were calculated beforehand in our DFT code, with the same PAW files. A threshold shift is the vacuum step of a blank, which is the same stack with a layer of HfO₂, less this stack's. The learned potential is poor for open 4f shells, so it melted Y in place of Tb, and only the DFT relaxation tells the two apart. There Tb is trivalent, with its 4f electrons held in the core, so their levels are left out of the gap. The learned potential is poor for open 4f shells, so it melted Lu in place of Tm, and only the DFT relaxation tells the two apart. There Tm is trivalent, with its 4f electrons held in the core, so their levels are left out of the gap.", "check_against_measurements": "This method missed its check: for six elements, differences between mean shifts were 0.32 V off, where 0.25 was allowed and predicting no change gives 0.44. That supports a large change's direction, and not its size. The other quantities are unchecked. No measured shift was compared for Tb. No measured shift was compared for Tm.", "limits": "There is no silicon channel, gate metal or fixed charge, and the layer was put at the interface by hand. The potentials have no explicit long-range electrostatics. PET-MAD's energies favour large dipoles more than r²SCAN's do, so it probably exaggerates differences between layers. The slab's free faces can set its gap. The melt's height is fixed by an assumed volume for each oxide, which the added thickness mostly repeats.", "note": "This is one small glass. Its step scatters from glass to glass by 0.6 to 1.2 V, depending on the layer, so only the mean of many is a prediction. A state's shares are as our DFT code divides it among the atoms, and another division would give other shares.", "caution": "Some of these results are doubtful; see the notes after them.", "zero_of_the_shifts": "The blank only adds HfO₂ to HfO₂, which should shift nothing, yet its vacuum step lies 0.26 ± 0.05 V from that of the stack with no layer, for an unknown cause. So the zero of these shifts is unsure by about that much, and those from the blank were mostly more negative than the measured ones.", "threshold_shift_of_all_cells_V": {"mean": -0.295, "standard_error": 0.077, "cells": 128, "mean_from_the_stack_with_no_layer": -0.03}, "r2SCAN": {"vacuum_step_hafnia_less_silica_eV": -1.37, "slab_gap_eV": 4.474, "highest_filled_state_shares": {"Si": 0.01, "O": 0.94, "Hf": 0.02, "Tm": 0.01, "Tb": 0.02}, "lowest_empty_state_shares": {"Si": 0.0, "O": 0.4, "Hf": 0.59, "Tm": 0.0, "Tb": 0.0}, "threshold_shift_V": 0.129, "largest_force_left_eV_per_angstrom": 0.103, "dopants": {"Tb": {"effective_coordination_number": 5.31, "oxygen_bond_angstrom": 2.277, "share_of_its_oxygens_on_Si": 0.47, "share_of_its_oxygens_on_Hf": 0.47}, "Tm": {"effective_coordination_number": 4.77, "oxygen_bond_angstrom": 2.151, "share_of_its_oxygens_on_Si": 0.25, "share_of_its_oxygens_on_Hf": 0.62}}, "Si_O_Si_bridges": 42, "oxygens_on_one_Si": 12, "O_O_bonds": 0}, "structure_from_the_learned_potentials": {"cell_angstrom": [10.5, 10.5, 29.0], "elements": "Si Si O O O O Si Si O Si Si Si O O Si O O O O O Si Si Si O Si Si O O Si Si O Si O O O O O Si Si O O O O O O O O O O O Si O Si O O O Si O O O Si O O O O O O O O Si Si O O O O O Hf Hf Hf O O O Hf O O O O O Hf O Hf O Hf O O O O Hf O O Hf O Hf Hf Hf O O Hf Hf O Hf O O O O O Hf O O O O O Hf Hf Hf O Hf O Hf O O O O O O Hf O O O O O Hf O Hf Tm Tb O O Tb O Tm Tb O O Tm O O O Tb Tm O O O O", "tags": "11101110100010000010101010011111000100001110011001001010010111100110010111211111121212222121212112221222111211222212111221212112221111222222112111111111111111111111", "positions_angstrom": [[9.571, 2.482, 13.804], [8.064, 1.109, 9.083], [2.024, 5.772, 9.497], [2.651, 1.291, 7.116], [7.718, 9.761, 11.961], [4.641, 9.573, 12.631], [1.454, 10.009, 12.312], [8.625, 1.405, 6.006], [6.083, 7.536, 12.11], [2.862, 2.906, 7.046], [1.826, 6.92, 8.399], [10.411, 3.842, 5.957], [2.151, 0.571, 13.372], [6.499, 3.457, 7.28], [7.624, 4.631, 7.324], [4.256, 3.054, 6.125], [7.015, 5.874, 6.5], [8.949, 10.359, 5.584], [8.658, 7.318, 12.357], [7.37, 8.236, 5.458], [8.921, 0.369, 11.834], [3.783, 0.12, 7.153], [2.65, 4.323, 9.855], [3.461, 9.398, 6.122], [7.519, 8.174, 11.607], [7.291, 8.768, 8.664], [8.755, 1.414, 7.65], [7.343, 6.375, 14.436], [8.597, 7.306, 13.994], [7.821, 3.957, 10.178], [10.362, 10.35, 12.29], [4.513, 8.117, 12.071], [2.096, 7.242, 5.253], [6.136, 8.044, 7.774], [7.091, 1.838, 5.52], [3.921, 4.513, 10.847], [9.135, 4.276, 6.869], [0.604, 6.722, 5.74], [6.324, 7.329, 6.311], [3.176, 3.6, 8.505], [3.907, 7.015, 13.14], [10.012, 6.795, 14.658], [7.415, 2.46, 9.67], [7.843, 4.937, 8.888], [9.776, 2.42, 5.375], [7.575, 7.976, 10.022], [1.652, 8.358, 9.144], [1.421, 3.504, 6.54], [3.222, 7.095, 7.576], [9.276, 4.013, 10.906], [3.409, 7.758, 6.098], [8.639, 8.682, 7.705], [5.156, 3.802, 11.666], [4.869, 7.239, 5.589], [2.238, 10.234, 10.877], [10.0, 7.893, 5.475], [8.78, 8.806, 6.057], [1.586, 8.52, 12.837], [7.026, 10.352, 8.912], [6.6, 4.388, 11.152], [0.279, 3.946, 11.581], [5.087, 4.314, 13.232], [1.419, 3.478, 10.501], [5.224, 0.85, 6.929], [3.758, 9.966, 8.614], [0.77, 5.273, 12.307], [3.869, 8.151, 10.584], [0.204, 5.249, 5.12], [0.657, 6.54, 7.358], [2.893, 9.211, 9.784], [5.748, 2.313, 6.408], [9.112, 0.727, 10.27], [5.919, 0.878, 18.206], [3.435, 0.665, 17.978], [7.855, 2.463, 23.875], [8.44, 9.996, 16.807], [7.5, 5.964, 18.541], [4.795, 4.18, 19.695], [4.826, 7.673, 19.62], [8.421, 1.554, 12.918], [9.248, 3.82, 14.604], [2.605, 5.967, 23.868], [10.319, 7.639, 19.802], [10.297, 2.465, 23.818], [9.109, 9.215, 19.55], [7.857, 5.961, 23.87], [2.598, 9.466, 23.872], [10.25, 7.718, 21.861], [9.002, 7.714, 23.447], [8.449, 8.817, 14.548], [6.415, 9.462, 22.347], [1.006, 4.176, 18.024], [9.002, 0.712, 23.45], [0.769, 7.856, 18.09], [7.528, 4.209, 22.058], [1.055, 9.427, 20.178], [3.628, 9.357, 19.763], [3.749, 0.714, 23.448], [5.001, 0.712, 21.863], [7.53, 0.71, 22.061], [2.176, 2.452, 18.262], [5.001, 7.712, 21.861], [3.749, 7.715, 23.445], [3.751, 4.214, 23.449], [10.245, 0.533, 19.737], [6.42, 7.698, 18.328], [4.634, 5.821, 15.833], [1.165, 5.967, 22.341], [5.441, 6.01, 14.09], [3.552, 7.8, 17.728], [6.415, 5.961, 22.346], [7.529, 7.714, 22.059], [5.001, 4.213, 21.864], [10.252, 0.714, 21.862], [6.066, 9.536, 20.265], [10.298, 5.966, 23.815], [3.205, 5.8, 17.192], [8.844, 4.035, 18.297], [0.694, 2.482, 20.104], [2.279, 7.718, 22.053], [2.28, 0.717, 22.056], [6.155, 5.955, 20.249], [6.414, 2.46, 22.348], [7.341, 2.59, 18.328], [1.162, 9.467, 22.342], [6.166, 2.547, 20.163], [4.638, 0.652, 19.767], [10.293, 9.467, 23.817], [1.166, 2.466, 22.344], [2.604, 2.466, 23.873], [6.254, 4.378, 18.236], [8.515, 1.233, 19.164], [8.972, 6.072, 19.894], [0.873, 0.749, 18.099], [5.04, 9.462, 23.815], [9.002, 4.211, 23.445], [5.046, 2.462, 23.821], [5.048, 5.966, 23.821], [7.85, 9.463, 23.88], [2.28, 4.216, 22.058], [3.762, 5.902, 19.324], [10.338, 4.376, 19.706], [10.252, 4.212, 21.859], [2.241, 9.315, 18.143], [4.761, 1.888, 16.555], [9.892, 8.467, 16.355], [8.882, 6.59, 17.177], [5.001, 2.226, 11.651], [7.624, 0.474, 15.106], [0.994, 5.935, 20.243], [1.342, 0.787, 15.345], [10.103, 4.975, 16.236], [2.523, 2.239, 16.19], [1.463, 9.414, 16.18], [4.266, 0.963, 13.078], [7.027, 2.254, 16.419], [3.781, 3.814, 17.777], [3.519, 2.454, 19.88], [1.598, 6.608, 13.675], [7.351, 9.722, 18.56], [1.717, 5.798, 15.852], [0.217, 2.727, 12.686], [9.862, 1.339, 14.94], [5.347, 0.84, 14.863]]}, "structure_after_r2SCAN": {"cell_angstrom": [10.5, 10.5, 29.0], "elements": "Si Si O O O O Si Si O Si Si Si O O Si O O O O O Si Si Si O Si Si O O Si Si O Si O O O O O Si Si O O O O O O O O O O O Si O Si O O O Si O O O Si O O O O O O O O Si Si O O O O O Hf Hf Hf O O O Hf O O O O O Hf O Hf O Hf O O O O Hf O O Hf O Hf Hf Hf O O Hf Hf O Hf O O O O O Hf O O O O O Hf Hf Hf O Hf O Hf O O O O O O Hf O O O O O Hf O Hf Tm Tb O O Tb O Tm Tb O O Tm O O O Tb Tm O O O O", "tags": "11101110100010000010101010011111000100001110011001001010010111100110010111211111121212222121212112221222111211222212111221212112221111222222112111111111111111111111", "positions_angstrom": [[9.553, 2.418, 13.719], [8.065, 1.103, 9.077], [2.009, 5.771, 9.494], [2.651, 1.291, 7.116], [7.721, 9.698, 11.928], [4.59, 9.496, 12.668], [1.435, 9.962, 12.315], [8.625, 1.405, 6.006], [6.066, 7.498, 12.07], [2.862, 2.906, 7.046], [1.826, 6.92, 8.399], [10.411, 3.842, 5.957], [2.097, 0.518, 13.396], [6.499, 3.457, 7.28], [7.624, 4.631, 7.324], [4.256, 3.054, 6.125], [7.015, 5.874, 6.5], [8.949, 10.359, 5.584], [8.614, 7.205, 12.307], [7.37, 8.236, 5.458], [8.916, 0.306, 11.782], [3.783, 0.12, 7.153], [2.62, 4.315, 9.842], [3.461, 9.398, 6.122], [7.506, 8.112, 11.578], [7.291, 8.768, 8.664], [8.755, 1.414, 7.65], [7.28, 6.23, 14.393], [8.522, 7.171, 13.941], [7.797, 3.946, 10.17], [10.34, 10.27, 12.264], [4.501, 8.059, 12.05], [2.096, 7.242, 5.253], [6.136, 8.044, 7.774], [7.091, 1.838, 5.52], [3.875, 4.498, 10.852], [9.135, 4.276, 6.869], [0.604, 6.722, 5.74], [6.324, 7.329, 6.311], [3.176, 3.6, 8.505], [3.894, 6.915, 13.076], [9.957, 6.686, 14.577], [7.41, 2.448, 9.66], [7.843, 4.937, 8.888], [9.776, 2.42, 5.375], [7.576, 7.942, 9.993], [1.647, 8.362, 9.137], [1.421, 3.504, 6.54], [3.222, 7.095, 7.576], [9.246, 3.992, 10.901], [3.409, 7.758, 6.098], [8.639, 8.682, 7.705], [5.119, 3.745, 11.616], [4.869, 7.239, 5.589], [2.248, 10.22, 10.895], [10.0, 7.893, 5.475], [8.78, 8.806, 6.057], [1.572, 8.465, 12.805], [7.026, 10.352, 8.912], [6.56, 4.362, 11.133], [0.257, 3.896, 11.536], [5.026, 4.181, 13.209], [1.381, 3.444, 10.434], [5.224, 0.85, 6.929], [3.758, 9.966, 8.614], [0.772, 5.202, 12.276], [3.868, 8.132, 10.557], [0.204, 5.249, 5.12], [0.657, 6.54, 7.358], [2.892, 9.206, 9.779], [5.748, 2.313, 6.408], [9.132, 0.692, 10.233], [5.972, 0.816, 18.104], [3.471, 0.605, 17.914], [7.913, 2.405, 23.776], [8.529, 9.929, 16.7], [7.541, 5.901, 18.452], [4.872, 4.101, 19.607], [4.865, 7.589, 19.525], [8.399, 1.501, 12.84], [9.233, 3.757, 14.506], [2.664, 5.91, 23.77], [10.338, 7.583, 19.711], [10.355, 2.408, 23.719], [9.147, 9.172, 19.498], [7.915, 5.904, 23.771], [2.657, 9.409, 23.774], [10.309, 7.66, 21.762], [9.06, 7.657, 23.349], [8.352, 8.68, 14.487], [6.473, 9.405, 22.249], [1.156, 4.193, 17.972], [9.061, 0.654, 23.351], [0.791, 7.795, 18.006], [7.586, 4.152, 21.959], [1.115, 9.378, 20.062], [3.692, 9.28, 19.669], [3.807, 0.656, 23.349], [5.059, 0.655, 21.764], [7.588, 0.652, 21.963], [2.246, 2.388, 18.22], [5.06, 7.654, 21.762], [3.807, 7.658, 23.346], [3.81, 4.157, 23.351], [10.301, 0.48, 19.632], [6.458, 7.629, 18.232], [4.519, 5.7, 15.777], [1.224, 5.91, 22.243], [5.372, 5.885, 14.062], [3.558, 7.673, 17.69], [6.473, 5.904, 22.248], [7.587, 7.656, 21.961], [5.059, 4.155, 21.766], [10.311, 0.656, 21.763], [6.126, 9.48, 20.167], [10.356, 5.909, 23.716], [3.118, 5.678, 17.185], [8.948, 3.962, 18.185], [0.762, 2.422, 19.992], [2.337, 7.66, 21.955], [2.338, 0.659, 21.958], [6.218, 5.887, 20.15], [6.472, 2.402, 22.249], [7.418, 2.529, 18.212], [1.221, 9.409, 22.244], [6.252, 2.486, 20.06], [4.7, 0.569, 19.678], [10.351, 9.409, 23.718], [1.224, 2.408, 22.246], [2.662, 2.409, 23.775], [6.329, 4.31, 18.127], [8.579, 1.163, 19.046], [9.022, 6.001, 19.802], [0.899, 0.714, 17.955], [5.098, 9.405, 23.716], [9.06, 4.153, 23.346], [5.104, 2.405, 23.723], [5.106, 5.909, 23.722], [7.909, 9.405, 23.782], [2.338, 4.158, 21.959], [3.805, 5.808, 19.293], [10.418, 4.337, 19.612], [10.31, 4.154, 21.761], [2.286, 9.219, 18.067], [4.808, 1.845, 16.469], [9.956, 8.37, 16.218], [8.917, 6.555, 17.114], [4.968, 2.172, 11.518], [7.629, 0.372, 14.98], [1.045, 5.9, 20.151], [1.315, 0.751, 15.412], [10.09, 4.895, 16.164], [2.575, 2.223, 16.128], [1.558, 9.318, 16.106], [4.204, 0.933, 12.99], [7.087, 2.172, 16.322], [3.856, 3.729, 17.732], [3.587, 2.376, 19.828], [1.613, 6.538, 13.639], [7.412, 9.663, 18.447], [1.654, 5.776, 15.814], [0.207, 2.646, 12.605], [9.847, 1.27, 14.846], [5.356, 0.847, 14.742]]}, "notes_on_the_results": {"known_limit": "Where our DFT code holds a lanthanide's 4f shell in the core, it uses pslibrary's PAW files with an added f projector. That projector was set by agreement with VASP, so a repeat in VASP isn't wholly independent. "}, "run_times": ["melt and quench of 2 cells with the learned potential PET-MAD, 64 runs (164 atoms): 1,967 to 5,433 s each on 4 vCPUs (AMD EPYC, Intel Xeon).", "r²SCAN relaxation in our DFT code, 128 runs (164 atoms): 155 to 978 s each on 16 vCPUs (AMD EPYC, Intel Xeon).", "HSE06 single point in our DFT code, 4 runs (164 atoms): 608 to 1,750 s each on 16 vCPUs (AMD EPYC, Intel Xeon)."]}